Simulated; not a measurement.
{"film": "amorphous InGaZnO₄ of low density (4.75 g/cm³)", "defect": "one added H", "method": "Plane-wave PAW DFT in VASP 6.6.1, with the potentials In_d, Ga_d_GW, Zn, O and H, at 450 eV, in a periodic amorphous cell of about 72 metal atoms, made self-consistent at the one k-point (¼, ¼, ¼). Each run begins with a rough one in PBEsol, which in a charged cell gives a BRMIX warning, as it starts from neutral atoms. Every run is a single point at a structure that r²SCAN relaxed in our DFT code, in a cell that a learned potential had quenched. A defect's structure is a minimum from a search about one site. It needn't be the lowest there, nor its charge the stable one. The cell has one defect for about 100 O, and a uniform background cancels any charge. Its O are matched to the perfect film's by the least movement, which also names any vacant site, and a distance from the defect is from the nearest of that site and its H. r²SCAN and LAK are meta-GGAs, and HSE06 is a screened hybrid. A shift is a core electron's binding energy, as XPS sees it, less its element's mean in the perfect cell. An initial-state shift has no hole, and is that of the depth of r²SCAN's 1s level, for the metals too. A shift with the hole comes from the cost in total energy of taking an electron from one atom's O 1s, In 3d, Ga 2p or Zn 2p shell and out of the cell, while the valence electrons relax, without spin, and the atoms and the other core electrons are held. That cost less the 1s level's depth is set against its mean over eight O, or two atoms of that metal, drawn at random from the perfect cell, and the difference is added to the initial-state shift. A defect's cell is aligned with the perfect one on the levels of the half of the atoms that lie furthest from the defect. The atoms described are any hydroxyl's O, the nearest metal to any H on metal and, where electrons are trapped, the nearby metal or pair of metals whose spheres gain most s electrons in r²SCAN. Beside an H, those must also match the metals that hold the electrons in our DFT code. If that leaves no O or no metal, the most changed one is added, which is that within 4 Å whose 1s level the defect moves most, up or down. In, Ga and Zn count as bonded to O within 2.65, 2.35 and 2.5 Å, and to H within 2.45, 2.2 and 2.25, and H to O within 1.3.", "film's_making": "The film is modelled by 8 cubic, periodic and stoichiometric cells of 168 atoms, with no surface and no hydrogen of their own. A learned potential cooled each from a melt, at 10 K/ps from 1,900 to 700 K, in a swollen box that it then released, which left it less dense, with wider voids. r²SCAN relaxed the cells to zero pressure, though a cube keeps a shear stress of about 1 GPa, and aged them: it put a vacancy (neutral, and +2) or a proton at each O, or a hydride beside each metal atom, relaxed, undid that and relaxed again, and kept any form that was over 0.04 eV lower with no O–O or metal–metal bond. A wider search can still find lower ones. A sputtered or ALD film isn't made so, and its structure may differ.", "known_errors": "An initial-state shift can have the wrong sign beside a defect: in our first 450 or so defects, r²SCAN's hole added 0.4 to 1.0 eV at a hydroxyl, and took 0.3 to 1.0 eV from a metal with trapped electrons, 0.2 ± 0.1 from a hydride's metal and 0.1 ± 0.2 from an O beside a vacancy. Beside a charged defect that was alone, with no free carriers, the shifts would be roughly 0.2 eV higher for each positive charge and lower for each negative one, which can be 100% of them, and that isn't added. The few drawn atoms leave the zero of the shifts with a hole unsure by about 0.04 eV, or 8% of a shift of 0.5 eV. In five defects' cells, a cutoff of 600 eV or four k-points moved r²SCAN's shifts by at most 0.01 eV, or 2% of their mean size. Between gases, such shifts were within about 5% of those of PySCF with all electrons, though each metal had only two or three gases. No larger cell was tried, and no second code has repeated a film.", "lab_check": "Against hydroxyls' measured O 1s shifts in eight crystalline hydroxides and oxyhydroxides, r²SCAN's were 14% (0.16 eV) off on average, mostly too small, which passes our bar of 25%. LAK's and HSE06's were 12% off. In amorphous InGaZnO₄, ZnGa₂O₄ and ZnAl₂O₄, seven separations of O 1s from a metal's line, less the same in that metal's own oxide, were 92% (0.23 eV) off in r²SCAN, which misses that bar, though the sources themselves scatter by 0.1 to 0.3 eV. The shifts of metal–metal bonds in GaSe and InSe had the right sign and were 33% too small, but are too few for a test. No shift at a vacancy or a hydride was checked.", "series": "XPS shifts: added H atoms in amorphous InGaZnO₄ of low density (4.75 g/cm³)", "cell": {"name": "cell 2, site 135", "atoms_with_no_defect": "In24 Ga24 Zn24 O96", "side_Å": 13.91, "film's_density_g/cm³": 4.75}, "charge": "−1", "hydrogen_is": "a hydroxyl", "atoms_within_4_Å_of_the_defect_or_described_below,_by_their_numbers_in_this_cell,_xyz_in_Å": "H 168: 0.00 0.00 0.00; O 130: -0.56 0.71 0.34; Ga 47: -2.15 1.27 -0.70; In 22: -1.93 0.30 2.17; In 6: -2.54 -1.53 -0.63; O 123: -2.20 -1.64 1.52; O 163: -0.23 0.18 3.32; O 120: -2.48 2.03 1.10; O 75: -1.32 2.68 -1.69; O 135: 0.47 3.56 0.68; Ga 38: 0.19 3.62 -1.10; Zn 59: -1.04 3.22 1.81", "about_this_form": ["Its H is bonded as at charge +1, and metals nearby trap the two further electrons. Except in Ga-rich films with no In, such forms nearly always lie over their site's form at +1 in HSE06, even with the Fermi level at the conduction edge."], "atoms": [{"line": "O 1s of atom 130", "is": "a hydroxyl's O", "neighbours_(and_how_many_O_each_metal_has)": "Ga at 1.98 Å (4 O), In at 2.32 Å (5 O); H at 0.962 Å", "from_the_defect_Å": 0.96, "in_the_perfect_film": "Ga at 1.81 Å (4 O), In at 2.04 Å (4 O), In at 2.37 Å (5 O)", "moved_from_there_Å": 1.46, "initial-state_shift_in_r²SCAN_eV": -0.1, "of_which_the_change_from_the_perfect_film_eV": -0.36, "shift_with_the_hole_eV": {"r²SCAN": 0.48, "LAK": 0.57, "HSE06": 0.46}}, {"line": "In 3d of atom 6", "is": "a metal with a share of the trapped electrons", "neighbours": "O at 2.03, 2.12 and 2.18 Å; nearest metal Ga at 2.83 Å", "from_the_defect_Å": 3.03, "in_the_perfect_film": "O at 2.01, 2.03, 2.04 and 2.07 Å; nearest metal In at 3.22 Å", "moved_from_there_Å": 0.46, "s_electrons_gained_in_r²SCAN": 0.13, "initial-state_shift_in_r²SCAN_eV": -0.03, "of_which_the_change_from_the_perfect_film_eV": -0.26, "shift_with_the_hole_eV": {"r²SCAN": -0.58, "LAK": -0.59, "HSE06": -0.59}}], "other_atoms_within_4_Å": {"columns": "the atom (and its neighbours), its distance from the defect in Å, its initial-state shift in r²SCAN, and the change in that from the perfect film, in eV", "rows": ["Ga 47 (4 O) 2.59 0.55 -0.11", "In 22 (5 O) 2.92 0.09 -0.32", "O 123 (In2Ga) 3.14 -0.20 -0.36", "O 163 (In2Ga) 3.33 -0.33 -0.25", "O 120 (InGaZn2) 3.39 0.34 -0.41", "O 75 (Ga2Zn) 3.44 0.85 -0.39", "O 135 (GaZn2) 3.65 -0.26 -0.24", "Ga 38 (4 O) 3.79 0.25 -0.14", "Zn 59 (4 O) 3.84 -0.24 -0.09"]}, "initial-state_shifts_in_r²SCAN_of_the_cell's_95_O_other_than_a_hydroxyl's": {"mean_change_from_the_perfect_film_of_the_5_within_4_Å_eV": -0.33, "greatest_eV": {"here": 1.25, "at_the_same_sites_in_the_perfect_film": 1.26}, "number_over_+0.8_eV": {"here": 2, "at_the_same_sites_in_the_perfect_film": 3}}, "rough_addition_to_the_shifts_beside_the_defect_if_it_were_alone,_with_no_background_or_free_carriers,_as_a_point_charge_in_the_film's_calculated_static_permittivity_eV": -0.3, "mean_seconds_for_one_hole_on_16_vCPUs,_with_the_last_two_starting_from_r²SCAN's_orbitals": {"the start in PBEsol": 276, "r²SCAN": 447, "LAK": 498, "HSE06": 2758}, "run_times": ["r²SCAN ground state, with core levels and field gradients, in VASP, 2 runs (168 to 169 atoms): 542 to 1,009 s each on 16 vCPUs (Intel Xeon).", "single points with a core hole in r²SCAN, then LAK, then HSE06, in VASP, 2 runs (169 atoms): 3,819 to 4,145 s each on 16 vCPUs (AMD EPYC, Intel Xeon).", "LAK ground state, with core levels and field gradients, in VASP (169 atoms): 1,254 s on 16 vCPUs (AMD EPYC).", "HSE06 ground state, with core levels and field gradients, in VASP (169 atoms): 4,176 s on 16 vCPUs (AMD EPYC)."]}